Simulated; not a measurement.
{"formula": "C22H26F4I2N4O2", "space_group": "P-1", "property": "relaxed structure and formation energy", "method": {"name": "r²SCAN+rVV10", "program": "dft", "known_error": "On molecular and organic crystals with hydrogen in our tests, none with a Hubbard U, it put 14 formation energies 0.1 eV per atom below their measured enthalpies, and made volumes 5% too small, on average. Its competing phases and elements may have used any of our builds. Put on one zero, their energies agreed within 0.13 meV per atom in nine of ten, but about one magnetic run in fifty ended in another state."}, "notes": ["The values with spin–orbit coupling rest on a further run, with no atom moved. All the others leave it out.", "The hull is built from a list of measured and predicted phases of these elements, in the same method. Most of those were relaxed by a learned potential and then loosely by DFT, which in a few left the potential's cell as it was.", "The formation energy leaves out zero-point energy, which matters with so much hydrogen, and in our tests those of compounds rich in N–H bonds lay 0.06 to 0.19 eV per atom below their measured enthalpies.", "The cohesive energy is relative to free atoms, and not to free molecules.", "An organic compound can lie far above the hull and still keep, since its bonds change only over high barriers.", "The groups are judged by their atoms' distances, and leave out bonds to metals.", "A label such as C1 counts that element's sites, in the structure's order.", "The formation energy is relative to graphite, H₂ molecules, O₂ molecules, N₂ molecules, solid I₂ and F₂ molecules.", "Our list of phases has no other structure of this formula, so none was compared.", "In a crystal of molecules, the gap in r²SCAN+rVV10 was typically 35 to 45% narrower than by G₀W₀ in our tests.", "With spin–orbit coupling a gap in r²SCAN+rVV10 is usually too narrow, so it needn't be nearer the real one than the gap without."], "values": {"formation_energy_eV_per_atom": -0.28, "energy_above_hull_meV_per_atom": 264, "cohesive_energy_eV_per_atom": 4.64, "band_gap_eV": 3.28, "gap_is_direct": false, "least_direct_gap_eV": 3.35, "density_g_per_cm3": 2.01, "volume_Å3_per_atom": 9.73, "magnetic_order": "none", "formation_energy_with_spin_orbit_eV_per_atom": -0.28, "band_gap_with_spin_orbit_eV": 3.06, "least_direct_gap_with_spin_orbit_eV": 3.14, "covalent_groups_of_non_metals_per_formula_unit": {"C20H26N4O2": 1, "C2F4I2": 1}, "dimensions_of_bonding": 0, "is_polar": false, "nearest_neighbours_Å": {"H–N": 1.02, "C–H": 1.08, "C–O": 1.24, "C–N": 1.33, "C–F": 1.34, "C–C": 1.38, "C–I": 2.19}, "neighbours": {"C1": "2 H at 1.10 Å (106° apart), 1 N at 1.45 Å and 1 C at 1.52 Å (N–C–C 111°)", "C2": "2 F at 1.34 Å (109° apart), 1 C at 1.54 Å and 1 I at 2.19 Å", "C3, C6 and C10": "2 H at 1.10 Å (106° apart) and 2 C at 1.52 Å (C–C–C 112 to 113°)", "C4 and C9": "1 H at 1.08 Å and 2 C at 1.38 to 1.39 Å (C–C–C 119°)", "C5": "1 O at 1.24 Å, 1 N at 1.34 Å and 1 C at 1.49 Å", "C7 and C8": "1 H at 1.09 Å, 1 N at 1.33 to 1.34 Å and 1 C at 1.39 Å (N–C–C 123°)", "C11": "3 C (2 at 1.39 and 1 at 1.49 Å)", "H1, H2, H3, H4, H6, H7, H8, H9, H10, H11, H12 and H13": "1 C at 1.08 to 1.10 Å", "H5": "1 N at 1.02 Å, facing 1 O at 1.91 Å (N–H···O 167°)", "O": "1 C at 1.24 Å", "N1": "1 H at 1.02 Å and 2 C at 1.34 and 1.45 Å (C–N–C 121°)", "N2": "2 C at 1.33 and 1.34 Å (118° apart)", "I": "1 C at 2.19 Å", "F1 and F2": "1 C at 1.34 Å"}, "lowest_mixture_of_other_formulas": [{"formula": "C", "share_of_atoms": 0.35}, {"formula": "NH4HF2", "space_group": "Pmna", "share_of_atoms": 0.267, "formation_energy_eV_per_atom": -1.183, "structure_is_from": "the Materials Project"}, {"formula": "NH4I", "space_group": "P4/nmm", "share_of_atoms": 0.2, "formation_energy_eV_per_atom": -0.499, "structure_is_from": "the Materials Project"}, {"formula": "H2O", "space_group": "R-3", "share_of_atoms": 0.1, "formation_energy_eV_per_atom": -1.067, "structure_is_from": "the Materials Project"}, {"formula": "CH4", "space_group": "I-43m", "share_of_atoms": 0.083, "formation_energy_eV_per_atom": -0.258, "structure_is_from": "the Materials Project"}], "energy_above_that_mixture_meV_per_atom": 264}, "structure": {"cell": {"a": 4.834, "b": 5.032, "c": 24.199, "alpha": 86.18, "beta": 83.94, "gamma": 88.53}, "sites": [["C", "2i", 0.0275, 0.5105, 0.3841], ["C", "2i", 0.0553, 0.0962, 0.9756], ["C", "2i", 0.1467, 0.2436, 0.4038], ["C", "2i", 0.2223, 0.7886, 0.2081], ["C", "2i", 0.2708, 0.3103, 0.6848], ["C", "2i", 0.3164, 0.2642, 0.4528], ["C", "2i", 0.3014, 0.5757, 0.1758], ["C", "2i", 0.3682, 0.5663, 0.7671], ["C", "2i", 0.3593, 0.8232, 0.2544], ["C", "2i", 0.4145, 0.9927, 0.4755], ["C", "2i", 0.4313, 0.3581, 0.7323], ["H", "2i", -0.0241, 0.1052, 0.4154], ["H", "2i", 0.0603, 0.9256, 0.1958], ["H", "2i", 0.0968, 0.3975, 0.5815], ["H", "2i", 0.1929, 0.651, 0.3694], ["H", "2i", 0.1871, 0.7096, 0.6698], ["H", "2i", 0.192, 0.3647, 0.4861], ["H", "2i", 0.2031, 0.7101, 0.7591], ["H", "2i", 0.2026, 0.5446, 0.1386], ["H", "2i", 0.2776, 0.1576, 0.3695], ["H", "2i", 0.2329, 0.8678, 0.4882], ["H", "2i", 0.308, 0.9886, 0.2803], ["H", "2i", 0.4964, 0.3906, 0.4401], ["H", "2i", 0.4636, 0.1069, 0.5583], ["O", "2i", 0.2524, 0.0822, 0.6691], ["N", "2i", 0.1449, 0.5212, 0.6607], ["N", "2i", 0.4978, 0.5987, 0.812], ["I", "2i", 0.2506, 0.8833, 0.9049], ["F", "2i", 0.1572, 0.7521, 0.0412], ["F", "2i", 0.2427, 0.2555, 0.9927]], "relaxed_in": "r²SCAN+rVV10", "before_relaxation": {"source": "a measured one from the Crystallography Open Database", "space_group": "P-1", "cell": {"a": 5.059, "b": 5.097, "c": 24.163, "alpha": 84.86, "beta": 84.33, "gamma": 88.19}, "sites": [["C", "2i", 0.0152, 0.4883, 0.3843], ["C", "2i", 0.0548, 0.0949, 0.9754], ["C", "2i", 0.143, 0.2277, 0.4036], ["C", "2i", 0.2374, 0.7645, 0.2075], ["C", "2i", 0.2686, 0.3299, 0.6858], ["C", "2i", 0.3047, 0.2517, 0.4527], ["C", "2i", 0.3155, 0.5599, 0.1756], ["C", "2i", 0.3601, 0.5765, 0.768], ["C", "2i", 0.3704, 0.8003, 0.2536], ["C", "2i", 0.4199, 0.9885, 0.4752], ["C", "2i", 0.4234, 0.3744, 0.7334], ["H", "2i", 0.0027, 0.0968, 0.4146], ["H", "2i", 0.0943, 0.8796, 0.198], ["H", "2i", 0.0956, 0.4423, 0.5839], ["H", "2i", 0.1556, 0.6169, 0.3714], ["H", "2i", 0.183, 0.68, 0.6696], ["H", "2i", 0.1899, 0.3284, 0.483], ["H", "2i", 0.2205, 0.6972, 0.7591], ["H", "2i", 0.2238, 0.5379, 0.1439], ["H", "2i", 0.2603, 0.1627, 0.3722], ["H", "2i", 0.2729, 0.8656, 0.4867], ["H", "2i", 0.3216, 0.9415, 0.276], ["H", "2i", 0.4518, 0.3741, 0.4408], ["H", "2i", 0.4639, 0.0872, 0.5551], ["O", "2i", 0.2515, 0.1062, 0.6707], ["N", "2i", 0.1491, 0.5404, 0.6609], ["N", "2i", 0.4855, 0.6096, 0.813], ["I", "2i", 0.2399, 0.8926, 0.9063], ["F", "2i", 0.146, 0.75, 0.0418], ["F", "2i", 0.2346, 0.2473, 0.9934]]}}, "measured": ["Measured at 120 K: a = 5.059 Å, b = 5.097 Å, c = 24.163 Å, α = 84.86°, β = 84.33° and γ = 88.19° (CrystEngComm, 2014; COD 7218320). The relaxed volume is 5.4% smaller. In the measured cell, the relaxed fractional coordinates put every atom but H within 0.15 Å of its measured place, and every H within 0.30 Å. A measured place of H is often rough, above all where it was found with X-rays, which hardly see H and put it too near the atom that it is bonded to."], "notes_on_the_results": {"notes": ["DFT reaches this structure both by itself and after a learned potential has taken the relaxation's first steps. No distortion of lower symmetry was looked for, except any that an order of spins or orbitals brings, so the crystal may be unstable against one.", "Its volume ends 5% smaller than in the measured structure from which it began. The calculation leaves out thermal and zero-point expansion.", "The strongest bonds, judged by their lengths, form separate C₂₀H₂₆O₂N₄ and C₂I₂F₄ groups, and the shortest contact between those is H–O at 1.91 Å. That joins two of one kind of part, and not parts of different kinds. Between atoms other than H it is F–F at 2.83 Å.", "No moments survive from a start with parallel spins.", "The band gap is indirect, from Γ to the zone-boundary point k = (0, 0.5, 0.5). The least direct gap lies at the zone-boundary point k = (0, 0.5, 0.5). Here k is in the reciprocal axes of the conventional cell."]}, "run_times": {"relaxation_and_ground_state": ["The learned potential PET-MAD, first guess at the structure, which DFT may not use (60 atoms): 62 s on 4 vCPUs (AMD EPYC).", "r²SCAN+rVV10 single point, 3 runs (60 atoms): from 12 s (16 k-points) to 13 s (25 k-points, spin-polarised) on 16 vCPUs, summing to 38 s.", "r²SCAN+rVV10 relaxation, 5 runs (60 atoms): from 15 s (16 k-points, 8 steps) to 69 s (16 k-points, 11 steps) on 16 vCPUs, summing to 3.5 min.", "r²SCAN+rVV10 single point with band energies, 2 runs (60 atoms, 25 k-points): 31 s (bands at 74 k-points) and 39 s (bands at 30 k-points) on 16 vCPUs (Intel Xeon).", "r²SCAN+rVV10+SOC single point with band energies, 2 runs (60 atoms, 16 k-points): 40 s (bands at 13 k-points) and 47 s (with a search for the band edges over many further k-points) on 16 vCPUs (Intel Xeon).", "Together these used 1.9 vCPU-hours."]}}